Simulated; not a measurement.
{"formula": "InTe", "space_group": "R-3m", "property": "point defect", "of": {"defect": "As on Te's site"}, "method": {"name": "HSE06 supercell at one k-point, with the atoms held where r²SCAN+rVV10 left them after a search in PBEsol, and corrected for its size", "program": "VASP 6.6.1, with our DFT code for the band gap and the permittivities, and pydefect 0.10.1 for the correction"}, "notes": ["Charges from +1 to −1 were calculated, in a supercell of 48 atoms whose images lie 12.7 Å apart. There, at one mean-value k-point, away from Γ, VASP relaxed eight defect structures with PBEsol, and then, with r²SCAN+rVV10, the best at each charge that the defect held. A relaxation stops, often at its first step in the second functional, once it is predicted to gain under 4 meV more in the first or 8 meV in the second, and that gain is counted. One that runs out of steps may have up to 50 meV left. The size correction (after Kumagai and Oba) uses a static permittivity of 8.7 to 11.7 by axis.", "Only the nearest neighbours are listed, so longer bonds may be left out.", "A shallow level's depth isn't the hybrid's own, since the model takes its mass and permittivity from the study in r²SCAN.", "The remaining notes are on the crystal's structure and ground state.", "Without spin–orbit coupling, a narrow gap in r²SCAN+rVV10 of a compound of Sb, Te, Hg or Tl can be too wide as well as too narrow."], "caution": "Some of these results are doubtful; see the notes after them.", "structure": {"cell": {"a": 4.317, "c": 26.71}, "sites": [["In", "6c", 0, 0, 0.052], ["Te", "6c", 0, 0, 0.2298]], "relaxed_in": "r²SCAN+rVV10", "starting_structure": "a calculated one from the Alexandria database"}, "values": {"host_band_gap_eV": 0.96, "stable_charges": [0, -1], "transition_levels": [{"charges": "0/-1", "above_valence_band_eV": 0.03, "below_conduction_band_eV": 0.93, "kind": "shallow acceptor"}]}, "ground_state": {"method": "r²SCAN+rVV10", "program": "our DFT code", "energy_above_hull_meV_per_atom": 0, "magnetic_order": "none"}, "notes_on_the_results": {"notes": ["VASP then ran HSE06 on two of the defect's structures and on the perfect cell, with the atoms held. Those are the states that were stable in r²SCAN or might become so, and the hybrid hasn't tested any other charge. The valence-band top is the perfect cell's highest level, moved by r²SCAN's step from its k-point to the true top, and the gap of 1.0 eV is HSE06's by our DFT code. These values leave out spin–orbit coupling, which narrows the ground state's gap by 0.10 eV.", "As the Fermi level rises through the gap, the defect's charge goes from 0 to −1. (0/−1) is shallow: no deeper state of its hole was found, and a hydrogen-like model with a calculated band mass of 0.23 free-electron masses binds it by roughly 0.028 eV. No positive state was found to be stable in the gap.", "Counting from the valence-band top, the study from r²SCAN+rVV10's energies, in the same gap, has (0/−1) shallow, about 0.028 eV from the valence-band top by a hydrogen-like model.", "At a charge of −1, it has 3 In at 2.64 Å, where Te had 3 In at 2.85 Å.", "In HSE06 some of the charge is in a band at a charge of 0, so that state is left out.", "These further numbers aren't settled. A state at a charge of 0 isn't counted, since some of the charge is in a band. If it is counted, then by HSE06's own states, at 0 and −1, (0/−1) lies 0.16 eV above the valence-band top. The energy of so spread a hole depends on the cell. At its one k-point, the perfect crystal's highest filled level lies 0.18 eV below the valence-band top, and the hole gains up to 0.08 eV by exchange with itself."], "on_the_method": {"known_error": "Only two deep acceptors' levels were checked, which were 0.06 and 0.13 eV deeper than measured."}}, "run_times": {"this_property": ["Our DFT code, r²SCAN single point, 2 runs (4 atoms): 5 s (81 k-points) and 7 s (338 k-points) on 4 vCPUs (AMD EPYC).", "Our DFT code, r²SCAN single point with band energies, 2 runs (4 atoms, 196 k-points): 7 s (bands at 9 k-points) and 9 s (bands at 88 k-points) on 4 vCPUs (AMD EPYC).", "Our DFT code, HSE06 single point with band energies (4 atoms, 100 k-points, bands at 2 k-points): 6.8 min on 16 vCPUs (AMD EPYC).", "Our DFT code, r²SCAN single point with band energies (4 atoms, 196 k-points, bands at 4 k-points): 7 s on 4 vCPUs (AMD EPYC).", "Our DFT code, r²SCAN DFPT Γ-point phonons, permittivity and Born charges with their ground state (4 atoms, 338 k-points, further k-points of its own for the field's response): 43 s on 16 vCPUs (AMD EPYC).", "pydefect, finite-size charge corrections, 8 runs: 2 s each on 4 vCPUs (AMD EPYC), summing to 16 s.", "Its runs, timed or not, include those on the perfect crystal, and the semilocal search for the defect's structures."]}}